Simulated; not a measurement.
{"formula": "C3H5NO2SZn", "space_group": "P2_12_12_1", "property": "large polarons", "method": {"name": "r²SCAN+rVV10, by Fröhlich's model and Feynman's solution of it, from the band masses, the Born charges and the vibrations at Γ, with the response to a field in r²SCAN", "program": "dft", "known_error": "In our tests on six simple semiconductors and halides, the electrons' coupling lay within 20% of the value that follows from measurements in five (listed by Devreese, arXiv:cond-mat/0004497) and was half of it in CuCl (whose measured phonon we took from memory), and holes, edges of d or f bands and compounds of Pb, Bi or Po weren't tested."}, "notes": ["Masses are in electron masses, at the polar phonons' energy from each band edge, and α is the Fröhlich coupling. The model leaves out short-range forces, which can trap a carrier whatever its α.", "Here k is in the reciprocal vectors of the cell that is given.", "The remaining notes are on the crystal's structure and ground state.", "The gap in r²SCAN+rVV10 is typically 20 to 30% too narrow, by our tests."], "structure": {"cell": {"a": 5.931, "b": 8.739, "c": 9.35}, "sites": [["N", "4a", 0.1788, 0.2069, 0.24], ["H", "4a", 0.0204, 0.2256, 0.2774], ["H", "4a", 0.1342, 0.3672, 0.7242], ["H", "4a", 0.1936, 0.1933, 0.6341], ["H", "4a", 0.162, 0.8231, 0.9396], ["H", "4a", 0.1891, 0.0916, 0.2251], ["Zn", "4a", 0.2295, 0.3221, 0.0505], ["C", "4a", 0.0815, 0.2487, 0.7105], ["C", "4a", 0.1582, 0.7439, 0.8486], ["C", "4a", 0.2277, 0.5861, 0.9028], ["O", "4a", 0.0966, 0.5228, 0.9941], ["O", "4a", 0.094, 0.4706, 0.358], ["S", "4a", 0.1083, 0.1454, 0.88]], "relaxed_in": "r²SCAN+rVV10", "starting_structure": "a measured one from the Crystallography Open Database"}, "values": {"electron_frohlich_coupling": 4.53, "electron_polaron_binding_meV": 137, "electron_polaron_mass_m_e": null, "hole_frohlich_coupling": 4.55, "hole_polaron_binding_meV": 135, "hole_polaron_mass_m_e": 6.6, "mean_longitudinal_polar_phonon_meV": 28}, "ground_state": {"method": "r²SCAN+rVV10", "program": "dft", "energy_above_hull_meV_per_atom": 161, "magnetic_order": "none"}, "notes_on_the_results": {"notes": ["ε∞ is 3.19 and ε₀ is 5.50, and 1/ε∞ − 1/ε₀, as a mean over directions, is 0.131. The longitudinal polar modes that screen most lie between 10 and 135 meV. One mean stands for them only roughly.", "Electrons, at a point near k = (0, 0.39, 0): the conductivity mass is 1.9, and α uses ⟨√m⟩² = 2.2. Summed over the polar modes, α is 4.53, and with a mean phonon of 28 meV the length √(ħ/2mω) is 7.9 Å. The polaron is bound by 137 meV, and its mass is 7.5. With the band's anisotropy, the coupling adds to the polaron's mass, to first order, as α = 5.43 would in a round band. By direction and band, the masses run from about 1.3 to 7.7 or more, so one mass stands for them only roughly. The band is no ellipsoid, and by a rough estimate its warping could change the polaron's mass by over a fifth. So the polaron's mass counts as no value.", "Holes, at Γ: the conductivity mass is 2.0, and α uses ⟨√m⟩² = 2.0. Summed over the polar modes, α is 4.55, and with a mean phonon of 28 meV the length √(ħ/2mω) is 8.2 Å. The polaron is bound by 135 meV, and its mass is 6.6.", "Each band within 0.12 eV of an edge is calculated out to 0.4 Å⁻¹ from it, and interpolated smoothly between the calculated directions. The conductivity mass is from the carriers' mean squared speed in those bands, by Boltzmann's weights. Their kT is set to two fifths of the phonons' energy, so that a parabolic band's current would be carried at that energy.", "For the coupling and the range of masses, a band is taken as a parabola in each direction, which understates α and the polaron's mass where it flattens further out. Where it doesn't reach the phonons' energy, the parabola is fitted where it comes nearest to that, and is rough. In the coupling, a split-off band counts by its Boltzmann factor at 300 K, or is left out if it's over 0.04 eV away and flat in some direction. A polaron's mass is the conductivity mass times the factor that Feynman's whole solution gives for the ellipsoid that best fits its band."]}, "run_times": {"this_property": ["r²SCAN+rVV10 finite-difference Γ-point phonons with their ground state (52 atoms, 24 k-points): 8.6 min on 16 vCPUs (Intel Xeon).", "r²SCAN DFPT permittivity and Born charges with their ground state (52 atoms, 24 k-points, further k-points of its own for the field's response): 34 s on 16 vCPUs (Intel Xeon).", "r²SCAN+rVV10 single point with band energies, 2 runs (52 atoms, 24 k-points): 49 s (bands at 56 k-points) and 54 s (bands at 98 k-points) on 16 vCPUs (Intel Xeon).", "r²SCAN+rVV10 single point with band energies (52 atoms, 24 k-points, bands at 169 k-points): 46 s on 16 vCPUs (Intel Xeon).", "Together these used 3.1 vCPU-hours."]}}